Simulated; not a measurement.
{"formula": "SrLaInO4", "space_group": "Pca2_1", "property": "effective masses", "method": {"name": "r²SCAN without spin–orbit coupling or phonons, as the bare bands' conductivity masses, averaged over each edge's carriers at 300 K", "program": "The DFT code and BoltzTraP2 26.3.1", "known_error": "In our tests against HSE06 with spin–orbit coupling, r²SCAN's mean masses were 8% off for the electrons of 12 semiconductors and 13% off for the holes of nine, which were mostly too light."}, "notes": ["A carrier's mass is the harmonic mean over directions.", "The distance to the next band is the least at one k-point, among the states within 0.1 eV of the edge.", "Values are capped at 50 mₑ. A heavier mass is only rough, and the interpolation's noise can make it far too light.", "The remaining notes are on the crystal's structure and ground state.", "The gap in r²SCAN is typically 20 to 30% too narrow, by our tests."], "values": {"electron_mass_mₑ": 0.45, "electron_masses_by_direction_mₑ": {"along b": 0.4, "along c": 0.42, "along a": 0.57}, "electron_density_of_states_mass_mₑ": 0.45, "effective_density_of_conduction_states_at_300_K_per_cm3": 7.5e+18, "conduction_bottom_at": "Γ", "distance_to_the_next_conduction_band_eV": 0.52, "hole_mass_mₑ": 1.3, "hole_masses_by_direction_mₑ": {"along b": 0.68, "along c": 1.2, "along a": "over 50"}, "hole_density_of_states_mass_mₑ": 2.7, "effective_density_of_valence_states_at_300_K_per_cm3": 1.1e+20, "valence_top_at": "Γ", "distance_to_the_next_valence_band_eV": 0.0}, "structure": {"cell": {"a": 12.557, "b": 5.945, "c": 5.86}, "sites": [["Sr", "4a", 0.1477, 0.2067, 0], ["La", "4a", 0.146, 0.6932, 0.4808], ["In", "4a", 0.0005, 0.2461, 0.4895], ["O", "4a", 0.0281, 0.46, 0.7804], ["O", "4a", 0.0324, 0.9511, 0.69], ["O", "4a", 0.1696, 0.3008, 0.4138], ["O", "4a", 0.1744, 0.7756, 0.0823]], "relaxed_in": "r²SCAN", "starting_structure": "a calculated one from the Materials Project"}, "ground_state": {"method": "r²SCAN", "program": "dft", "energy_above_hull_meV_per_atom": 35, "magnetic_order": "none"}, "notes_on_the_results": {"notes": ["Holes, whose edge lies at Γ: 0.68 mₑ along b, 1.17 along c and 290 along a, with a harmonic mean of 1.29. Their density-of-states mass, with all bands and valleys, is 2.72 mₑ. At the edge's own wavevector, the next band lies 0.01 eV lower. Among the states within 0.1 eV of the edge, that vertical distance falls to zero."]}, "run_times": {"this_property": ["r²SCAN single point with band energies, 6 runs (28 atoms, 24 k-points): from 18 s (bands at 18 k-points) to 2.5 min (bands at 320 k-points) on 16 vCPUs, summing to 7.3 min.", "r²SCAN single point with band energies (28 atoms, 24 k-points, bands at 1 k-point): 15 s on 4 vCPUs (AMD EPYC).", "BoltzTraP2, band interpolation and Boltzmann transport (28 atoms, 10 bands, 230 irreducible k-points): 14 s on 4 vCPUs (AMD EPYC).", "Together these used 2.0 vCPU-hours."]}}